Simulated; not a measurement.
{"pair": "Ti–Ba", "atomic_numbers": [22, 56], "series": ["Short-range repulsion between Ti and another atom", "Short-range repulsion between Ba and another atom"], "about": "The energy of two neutral atoms as they're pushed together, over that of the separate atoms in the same method. It sets how an ion scatters and slows in plasma etching, sputtering and implantation. Each value is that of the lowest electronic state found with the nuclei at rest. A real collision can be too fast to stay in that state, and can eject electrons, and in a solid the neighbours change the last few eV.", "method": "All-electron calculations in PySCF, spin-unrestricted, with scalar relativity (spin-free X2C), Gaussian nuclei, density fitting and no spin–orbit coupling. The basis is Dyall's uncontracted all-electron triple-zeta one, to which we added even-tempered diffuse functions, and d and f functions in its gaps. It has no counterpoise correction. Of the functionals, r²SCAN is the main one, and only ωB97M-V has a term for dispersion.", "search": "At each distance r²SCAN searched the spins and the numbers of filled σ, π, δ and φ orbitals, in the like double-zeta basis, with real orbitals and the symmetry C2v. It moved one electron at a time, tried the neighbouring distances' configurations and orbitals, and tried opposite spins on the two atoms. The other methods ranked up to twelve of its configurations within 2 eV of its lowest, in that basis. Its own lowest few and each of theirs were then run in the triple-zeta basis, where each method gives its lowest. They all start from r²SCAN's orbitals, so they can miss a state that it puts higher or lacks, as where Hartree–Fock would part the two spins further, or slide into another of the same symmetry. No solution's stability was tested, so one may be a saddle point, and too high. For each free atom, up to eight within 2 eV were run in every method. A d-block atom was also run from every high-spin filling of its s and d orbitals, and of their hybrids. Under about 100 eV, Hartree–Fock then made a like search of its own for the pair, and gives the lower of its two results. MP2 and CCSD(T) weren't run on that search's states.", "correlated_methods": "CCSD(T) is unrestricted MP2 in the triple-zeta basis, plus the difference between CCSD(T) and MP2 in the double-zeta one, without its highest empty orbitals. For the pair it's the lowest over the configurations that are lowest in r²SCAN, ωB97M-V or MP2. A run with an amplitude over 0.6 has broken down, and isn't counted, for the pair or for an atom. CCSD(T) also needs the same Hartree–Fock determinant in both bases. So under 100 eV it isn't given where a jump in the difference between their MP2 correlation energies suggests otherwise, as at about 0.2% of points. MP2 and CCSD(T) correlate the outer 32 of the 78 electrons, and are given only at distances where a gap still lies between those and the rest. In MP2 tests of four heavy pairs that freeze shallow shells, that raised the repulsion by up to 4% at 20 to 110 eV, and by up to 16% at a few eV.", "formulas": "ZBL, Kr–C and Molière aren't calculations of this pair. They're the general screened Coulomb formulas that simulators of sputtering and implantation use, with the last two on Firsov's screening length, as in SDTrimSP's manual (Mutzke et al., report IPP 2019-02).", "numerical_checks": "A sample of 89 pairs was searched again, about twice as widely. Atoms with open d shells are the hardest to search, and there is one such atom in 39 of those pairs, and two in 14. Of the sample's 1845 distances, the second search was over 0.05 eV lower at 5 (at worst by 0.08 eV, for Mg–La at 2.2 Å, or 4% of its energy of 2.11 eV), and the first at 4 (at worst by 0.12 eV, for Br–Zr at 2 Å, or 7.1% of its energy of -1.67 eV). At 24 test geometries of 12 pairs, a much finer grid, exact integrals on the same density, and dropping fewer nearly dependent functions each moved r²SCAN's repulsion by at most 0.004 eV, and at most 0.7%.", "lab_check": "This sort of pair hasn't been checked against measurements, which we have only for pairs of noble gases. Pairs of noble gases missed our check against 26 curves of 14 pairs, which were fitted to the scattering of fast beams between 1954 and 1974, and mostly come from one review (Leonas, Sov. Phys. Usp. 15, 266 (1973)). At the middles of those curves, from 0.4 to 78 eV, r²SCAN's closest approach is off by a mean 5.4% (the mark was 5%, the signed mean is +3.7% and the worst 13%), CCSD(T)'s by 5.4% and the ZBL formula's by 9.7%. In its changes between pairs, of a mean 0.61 Å, r²SCAN is off by 21% (the mark was a third), with the right sign in 219 of the 222 over 0.1 Å.", "doubts": ["CCSD(T) puts the free Ti atom's configuration that is lowest in r²SCAN 0.9 eV over another. So the two methods' curves end in unlike atoms, and r²SCAN's last few eV are less sure, as are the formulas' errors against them.", "Some of these results are doubtful; see the notes after them."], "free_atoms_in_r²SCAN": {"Ti": {"spin": 4, "highest_filled_level_eV": -2.77}, "Ba": {"spin": 0, "highest_filled_level_eV": -3.21}}, "energies_eV": [{"distance_Å": 0.3, "r²SCAN": 7776.4, "LDA": 7754.8, "PBE0": 7772.9, "ωB97M-V": 7777.8, "Hartree–Fock": 7793.4, "ZBL": 7960.5, "Kr–C": 7669.9, "Molière": 8046.2}, {"distance_Å": 0.35, "r²SCAN": 5258.9, "LDA": 5240.6, "PBE0": 5256.8, "ωB97M-V": 5261.1, "Hartree–Fock": 5276.0, "ZBL": 5361.9, "Kr–C": 5170.6, "Molière": 5661.1}, {"distance_Å": 0.4, "r²SCAN": 3711.8, "LDA": 3695.0, "PBE0": 3709.8, "ωB97M-V": 3713.6, "Hartree–Fock": 3728.3, "MP2": 3721.1, "CCSD(T)": 3722.3, "ZBL": 3736.2, "Kr–C": 3597.2, "Molière": 4110.0}, {"distance_Å": 0.45, "r²SCAN": 2699.5, "LDA": 2685.0, "PBE0": 2698.5, "ωB97M-V": 2702.3, "Hartree–Fock": 2716.2, "MP2": 2708.7, "CCSD(T)": 2710.1, "ZBL": 2675.3, "Kr–C": 2566.9, "Molière": 3051.7}, {"distance_Å": 0.5, "r²SCAN": 1971.4, "LDA": 1958.7, "PBE0": 1970.3, "ωB97M-V": 1973.8, "Hartree–Fock": 1986.4, "MP2": 1979.3, "CCSD(T)": 1980.9, "ZBL": 1958.7, "Kr–C": 1870.6, "Molière": 2303.8}, {"distance_Å": 0.6, "r²SCAN": 1077.4, "LDA": 1068.1, "PBE0": 1077.2, "ωB97M-V": 1080.0, "Hartree–Fock": 1091.4, "MP2": 1083.6, "CCSD(T)": 1085.4, "ZBL": 1106.0, "Kr–C": 1045.2, "Molière": 1359.6}, {"distance_Å": 0.7, "r²SCAN": 634.4, "LDA": 626.8, "PBE0": 635.0, "ωB97M-V": 637.2, "Hartree–Fock": 650.0, "MP2": 639.4, "CCSD(T)": 642.1, "ZBL": 658.1, "Kr–C": 615.4, "Molière": 828.6}, {"distance_Å": 0.8, "r²SCAN": 400.6, "LDA": 394.2, "PBE0": 401.5, "ωB97M-V": 403.4, "Hartree–Fock": 416.4, "MP2": 404.2, "CCSD(T)": 407.7, "ZBL": 407.1, "Kr–C": 376.7, "Molière": 516.2}, {"distance_Å": 0.9, "r²SCAN": 263.9, "LDA": 258.3, "PBE0": 265.0, "ωB97M-V": 266.5, "Hartree–Fock": 279.2, "MP2": 266.4, "CCSD(T)": 270.0, "ZBL": 259.6, "Kr–C": 237.4, "Molière": 326.9}, {"distance_Å": 1.0, "r²SCAN": 174.3, "LDA": 169.5, "PBE0": 175.2, "ωB97M-V": 176.7, "Hartree–Fock": 187.5, "MP2": 176.7, "CCSD(T)": 179.3, "ZBL": 169.7, "Kr–C": 152.9, "Molière": 209.6}, {"distance_Å": 1.1, "r²SCAN": 114.3, "LDA": 110.5, "PBE0": 115.2, "ωB97M-V": 116.3, "Hartree–Fock": 125.3, "MP2": 116.0, "CCSD(T)": 118.3, "ZBL": 113.3, "Kr–C": 100.2, "Molière": 135.8}, {"distance_Å": 1.2, "r²SCAN": 76.6, "LDA": 73.51, "PBE0": 77.37, "ωB97M-V": 78.54, "Hartree–Fock": 85.74, "MP2": 78.22, "CCSD(T)": 80.04, "ZBL": 77.12, "Kr–C": 66.46, "Molière": 88.69}, {"distance_Å": 1.3, "r²SCAN": 51.6, "LDA": 48.68, "PBE0": 52.12, "ωB97M-V": 53.28, "Hartree–Fock": 59.31, "MP2": 52.39, "ZBL": 53.4, "Kr–C": 44.53, "Molière": 58.33}, {"distance_Å": 1.4, "r²SCAN": 34.46, "LDA": 31.88, "PBE0": 34.93, "ωB97M-V": 36.02, "Hartree–Fock": 41.87, "MP2": 36.1, "CCSD(T)": 37.15, "ZBL": 37.56, "Kr–C": 30.08, "Molière": 38.6}, {"distance_Å": 1.5, "r²SCAN": 22.94, "LDA": 20.65, "PBE0": 23.39, "ωB97M-V": 24.43, "Hartree–Fock": 29.84, "MP2": 24.25, "CCSD(T)": 25.26, "ZBL": 26.8, "Kr–C": 20.45, "Molière": 25.67}, {"distance_Å": 1.6, "r²SCAN": 15.09, "LDA": 13.04, "PBE0": 15.53, "ωB97M-V": 16.54, "Hartree–Fock": 21.48, "MP2": 16.09, "CCSD(T)": 17.16, "ZBL": 19.38, "Kr–C": 13.98, "Molière": 17.15}, {"distance_Å": 1.8, "r²SCAN": 6.096, "LDA": 4.451, "PBE0": 6.568, "ωB97M-V": 7.478, "Hartree–Fock": 11.27, "MP2": 6.731, "CCSD(T)": 7.853, "ZBL": 10.49, "Kr–C": 6.618, "Molière": 7.74}, {"distance_Å": 2.0, "r²SCAN": 2.061, "LDA": 0.704, "PBE0": 2.521, "ωB97M-V": 3.172, "Hartree–Fock": 6.221, "MP2": 2.385, "CCSD(T)": 3.314, "ZBL": 5.91, "Kr–C": 3.175, "Molière": 3.537}, {"distance_Å": 2.2, "r²SCAN": 0.131, "LDA": -0.843, "PBE0": 0.61, "ωB97M-V": 1.457, "Hartree–Fock": 3.75, "MP2": 1.839, "CCSD(T)": 1.674, "ZBL": 3.435, "Kr–C": 1.54, "Molière": 1.633}, {"distance_Å": 2.4, "r²SCAN": -0.692, "LDA": -1.532, "PBE0": -0.219, "ωB97M-V": 0.598, "Hartree–Fock": 2.38, "MP2": 1.329, "CCSD(T)": 0.807, "ZBL": 2.045, "Kr–C": 0.753, "Molière": 0.76}, {"distance_Å": 2.6, "r²SCAN": -1.032, "LDA": -1.779, "PBE0": -0.565, "ωB97M-V": 0.24, "Hartree–Fock": 1.515, "MP2": 1.182, "CCSD(T)": 0.339, "ZBL": 1.241, "Kr–C": 0.371, "Molière": 0.356}], "closest_approach": {"about": "The turning point of a head-on collision with that energy in the centre-of-mass frame, by interpolating each method's energies.", "values": [{"energy_eV": 1, "distance_Å": {"r²SCAN": 2.09, "LDA": 1.975, "PBE0": 2.143, "ωB97M-V": 2.287, "CCSD(T)": 2.344, "ZBL": 2.688, "Kr–C": 2.32, "Molière": 2.328}, "formulas'_errors_in_%_of_r²SCAN's_distance": {"ZBL": 28.6, "Kr–C": 11.0, "Molière": 11.4}, "of_the_methods_but_Hartree–Fock": {"spread_in_%_of_r²SCAN's_distance": 17.6, "against_ZBL": "all stop the atoms closer together"}}, {"energy_eV": 3, "distance_Å": {"r²SCAN": 1.938, "LDA": 1.859, "PBE0": 1.967, "ωB97M-V": 2.014, "Hartree–Fock": 2.297, "MP2": 1.939, "CCSD(T)": 2.027, "ZBL": 2.251, "Kr–C": 2.016, "Molière": 2.042}, "formulas'_errors_in_%_of_r²SCAN's_distance": {"ZBL": 16.2, "Kr–C": 4.0, "Molière": 5.4}, "of_the_methods_but_Hartree–Fock": {"spread_in_%_of_r²SCAN's_distance": 8.7, "against_ZBL": "all stop the atoms closer together"}}, {"energy_eV": 10, "distance_Å": {"r²SCAN": 1.693, "LDA": 1.654, "PBE0": 1.704, "ωB97M-V": 1.728, "Hartree–Fock": 1.839, "MP2": 1.712, "CCSD(T)": 1.739, "ZBL": 1.816, "Kr–C": 1.689, "Molière": 1.735}, "formulas'_errors_in_%_of_r²SCAN's_distance": {"ZBL": 7.3, "Kr–C": -0.2, "Molière": 2.5}, "of_the_methods_but_Hartree–Fock": {"spread_in_%_of_r²SCAN's_distance": 5.1, "against_ZBL": "all stop the atoms closer together"}}, {"energy_eV": 30, "distance_Å": {"r²SCAN": 1.434, "LDA": 1.414, "PBE0": 1.438, "ωB97M-V": 1.447, "Hartree–Fock": 1.498, "MP2": 1.447, "CCSD(T)": 1.456, "ZBL": 1.466, "Kr–C": 1.401, "Molière": 1.462}, "formulas'_errors_in_%_of_r²SCAN's_distance": {"ZBL": 2.2, "Kr–C": -2.3, "Molière": 1.9}, "of_the_methods_but_Hartree–Fock": {"spread_in_%_of_r²SCAN's_distance": 2.9, "against_ZBL": "all stop the atoms closer together"}}, {"energy_eV": 100, "distance_Å": {"r²SCAN": 1.133, "LDA": 1.124, "PBE0": 1.135, "ωB97M-V": 1.138, "Hartree–Fock": 1.159, "MP2": 1.137, "CCSD(T)": 1.143, "ZBL": 1.132, "Kr–C": 1.1, "Molière": 1.172}, "formulas'_errors_in_%_of_r²SCAN's_distance": {"ZBL": -0.1, "Kr–C": -2.9, "Molière": 3.4}, "of_the_methods_but_Hartree–Fock": {"spread_in_%_of_r²SCAN's_distance": 1.6, "against_ZBL": "they disagree on the sign"}}, {"energy_eV": 300, "distance_Å": {"r²SCAN": 0.869, "LDA": 0.864, "PBE0": 0.87, "ωB97M-V": 0.871, "Hartree–Fock": 0.882, "MP2": 0.871, "CCSD(T)": 0.874, "ZBL": 0.867, "Kr–C": 0.849, "Molière": 0.919}, "formulas'_errors_in_%_of_r²SCAN's_distance": {"ZBL": -0.2, "Kr–C": -2.3, "Molière": 5.8}, "of_the_methods_but_Hartree–Fock": {"spread_in_%_of_r²SCAN's_distance": 1.1, "against_ZBL": "they disagree on the sign"}}, {"energy_eV": 1000, "distance_Å": {"r²SCAN": 0.613, "LDA": 0.612, "PBE0": 0.613, "ωB97M-V": 0.614, "Hartree–Fock": 0.616, "MP2": 0.614, "CCSD(T)": 0.615, "ZBL": 0.619, "Kr–C": 0.608, "Molière": 0.661}, "formulas'_errors_in_%_of_r²SCAN's_distance": {"ZBL": 0.9, "Kr–C": -0.9, "Molière": 7.8}, "of_the_methods_but_Hartree–Fock": {"spread_in_%_of_r²SCAN's_distance": 0.5, "against_ZBL": "all stop the atoms closer together"}}, {"energy_eV": 3000, "distance_Å": {"r²SCAN": 0.4332, "LDA": 0.4324, "PBE0": 0.4331, "ωB97M-V": 0.4334, "Hartree–Fock": 0.4341, "MP2": 0.4338, "CCSD(T)": 0.4339, "ZBL": 0.4324, "Kr–C": 0.4265, "Molière": 0.453}, "formulas'_errors_in_%_of_r²SCAN's_distance": {"ZBL": -0.2, "Kr–C": -1.6, "Molière": 4.6}, "of_the_methods_but_Hartree–Fock": {"spread_in_%_of_r²SCAN's_distance": 0.3, "against_ZBL": "they disagree on the sign"}}]}, "momentum_transfer_cross_section": {"about": "The classical scattering integral of 1 − cos θ over the impact area, at that energy in the centre-of-mass frame, by our own quadrature. A calculated curve counts only where it's positive, so the pair's attraction is left out. The nuclear stopping is the energy that the moving atom loses to one at rest, integrated over the impact area, and so is that area times half its loss in a head-on collision. It's for the elements' mean masses, and leaves out electronic stopping.", "values": [{"energy_eV": 100, "area_Å²": {"r²SCAN": 4.72, "LDA": 4.64, "PBE0": 4.73, "ωB97M-V": 4.75, "CCSD(T)": 4.79, "ZBL": 4.71, "Kr–C": 4.42, "Molière": 4.94}, "formulas'_errors_in_%_of_r²SCAN's_area": {"ZBL": -0.2, "Kr–C": -6.3, "Molière": 4.7}, "nuclear_stopping": {"Ti on Ba": {"energy_in_the_laboratory_eV": 135, "eV_Å²": {"r²SCAN": 244.0, "ZBL": 243.0}}, "Ba on Ti": {"energy_in_the_laboratory_eV": 387, "eV_Å²": {"r²SCAN": 699.0, "ZBL": 698.0}}}}, {"energy_eV": 300, "area_Å²": {"r²SCAN": 2.88, "LDA": 2.85, "PBE0": 2.89, "ωB97M-V": 2.9, "CCSD(T)": 2.92, "ZBL": 2.83, "Kr–C": 2.71, "Molière": 3.14}, "formulas'_errors_in_%_of_r²SCAN's_area": {"ZBL": -1.7, "Kr–C": -6.0, "Molière": 9.0}, "nuclear_stopping": {"Ti on Ba": {"energy_in_the_laboratory_eV": 405, "eV_Å²": {"r²SCAN": 447.0, "ZBL": 439.0}}, "Ba on Ti": {"energy_in_the_laboratory_eV": 1161, "eV_Å²": {"r²SCAN": 1280.0, "ZBL": 1260.0}}}}, {"energy_eV": 1000, "area_Å²": {"r²SCAN": 1.48, "LDA": 1.47, "PBE0": 1.48, "ωB97M-V": 1.49, "CCSD(T)": 1.49, "ZBL": 1.5, "Kr–C": 1.45, "Molière": 1.72}, "formulas'_errors_in_%_of_r²SCAN's_area": {"ZBL": 1.2, "Kr–C": -2.4, "Molière": 15.8}, "nuclear_stopping": {"Ti on Ba": {"energy_in_the_laboratory_eV": 1349, "eV_Å²": {"r²SCAN": 766.0, "ZBL": 776.0}}, "Ba on Ti": {"energy_in_the_laboratory_eV": 3869, "eV_Å²": {"r²SCAN": 2200.0, "ZBL": 2230.0}}}}, {"energy_eV": 3000, "area_Å²": {"r²SCAN": 0.765, "LDA": 0.762, "PBE0": 0.765, "ωB97M-V": 0.766, "CCSD(T)": 0.768, "ZBL": 0.766, "Kr–C": 0.744, "Molière": 0.864}, "formulas'_errors_in_%_of_r²SCAN's_area": {"ZBL": 0.1, "Kr–C": -2.8, "Molière": 12.9}, "nuclear_stopping": {"Ti on Ba": {"energy_in_the_laboratory_eV": 4046, "eV_Å²": {"r²SCAN": 1190.0, "ZBL": 1190.0}}, "Ba on Ti": {"energy_in_the_laboratory_eV": 11607, "eV_Å²": {"r²SCAN": 3400.0, "ZBL": 3410.0}}}}]}, "electronic_states": {"about": "In r²SCAN. The screening is the energy as a share of the bare nuclei's repulsion. The spin is the excess of electrons with one spin over those with the other, or 2S. Where S² is well over S(S + 1), the determinant mixes several spin states, and its spin needn't be the true ground state's. Other methods' spins are given where their lowest configuration's differs. A dipole is positive if the second atom's end is. The next configuration's energy is over the lowest's, and is given only where one that was run lies within 1 eV. It has to differ in its numbers of σ, π, δ or φ electrons, or of doubly filled orbitals.", "values": [{"distance_Å": 0.3, "screening": 0.132, "electrons": "30 σ, 32 π, 12 δ, 4 φ", "spin": 0, "S²": 0.0, "highest_filled_level_eV": -5.67, "starts_tried": 13}, {"distance_Å": 0.35, "screening": 0.104, "electrons": "31 σ, 32 π, 12 δ, 3 φ", "highest_filled_level_eV": -5.34, "dipole_D": -0.47, "starts_tried": 19}, {"distance_Å": 0.4, "screening": 0.0837, "electrons": "32 σ, 32 π, 12 δ, 2 φ", "S²": 2.2, "highest_filled_level_eV": -5.26, "dipole_D": 1.33, "next_configuration_eV": 0.56, "starts_tried": 27}, {"distance_Å": 0.45, "screening": 0.0685, "electrons": "31 σ, 34 π, 12 δ, 1 φ", "S²": 2.9, "highest_filled_level_eV": -3.62, "dipole_D": -1.29, "next_configuration_eV": 0.76, "starts_tried": 27}, {"distance_Å": 0.5, "screening": 0.0556, "electrons": "31 σ, 35 π, 12 δ", "S²": 2.01, "highest_filled_level_eV": -2.81, "dipole_D": -1.26, "next_configuration_eV": 0.67, "starts_tried": 23}, {"distance_Å": 0.6, "screening": 0.0364, "electrons": "31 σ, 35 π, 12 δ", "S²": 2.01, "highest_filled_level_eV": -3.77, "dipole_D": -1.48, "next_configuration_eV": 0.5, "starts_tried": 13}, {"distance_Å": 0.7, "screening": 0.025, "electrons": "30 σ, 36 π, 12 δ", "spin": 0, "S²": 0.0, "highest_filled_level_eV": -3.48, "dipole_D": -3.31, "starts_tried": 8}, {"distance_Å": 0.8, "screening": 0.0181, "electrons": "30 σ, 36 π, 12 δ", "spin": 0, "S²": 0.0, "highest_filled_level_eV": -4.32, "dipole_D": -0.5, "starts_tried": 9}, {"distance_Å": 0.9, "screening": 0.0134, "electrons": "30 σ, 36 π, 12 δ", "spin": 0, "S²": 0.0, "highest_filled_level_eV": -4.12, "dipole_D": 1.78, "starts_tried": 14}, {"distance_Å": 1.0, "screening": 0.00982, "electrons": "32 σ, 34 π, 12 δ", "S²": 2.02, "highest_filled_level_eV": -3.87, "dipole_D": 2.07, "next_configuration_eV": 0.23, "starts_tried": 20}, {"distance_Å": 1.1, "screening": 0.00709, "electrons": "32 σ, 35 π, 11 δ", "S²": 2.01, "highest_filled_level_eV": -3.37, "dipole_D": 2.36, "next_configuration_eV": 0.2, "starts_tried": 23}, {"distance_Å": 1.2, "screening": 0.00518, "electrons": "33 σ, 34 π, 11 δ", "spin": 4, "S²": 6.01, "highest_filled_level_eV": -2.89, "dipole_D": 0.55, "spin_in_other_methods": {"Hartree–Fock": 6}, "next_configuration_eV": 0.17, "starts_tried": 23}, {"distance_Å": 1.3, "screening": 0.00378, "electrons": "34 σ, 34 π, 10 δ", "spin": 4, "S²": 6.02, "highest_filled_level_eV": -2.87, "dipole_D": -0.01, "spin_in_other_methods": {"Hartree–Fock": 6}, "next_configuration_eV": 0.33, "starts_tried": 24}, {"distance_Å": 1.4, "screening": 0.00272, "electrons": "34 σ, 34 π, 10 δ", "spin": 4, "S²": 6.01, "highest_filled_level_eV": -3.12, "dipole_D": 0.55, "spin_in_other_methods": {"Hartree–Fock": 6}, "next_configuration_eV": 0.92, "starts_tried": 23}, {"distance_Å": 1.5, "screening": 0.00194, "electrons": "34 σ, 34 π, 10 δ", "spin": 4, "S²": 6.01, "highest_filled_level_eV": -2.78, "dipole_D": 0.79, "next_configuration_eV": 0.72, "starts_tried": 22}, {"distance_Å": 1.6, "screening": 0.00136, "electrons": "34 σ, 34 π, 10 δ", "spin": 4, "S²": 6.02, "highest_filled_level_eV": -2.51, "dipole_D": 0.99, "next_configuration_eV": 0.56, "starts_tried": 22}, {"distance_Å": 1.8, "screening": 0.000619, "electrons": "34 σ, 34 π, 10 δ", "spin": 4, "S²": 6.04, "highest_filled_level_eV": -2.29, "dipole_D": 1.82, "spin_in_other_methods": {"MP2": 0, "CCSD(T)": 0}, "next_configuration_eV": 0.32, "starts_tried": 20}, {"screening": 0.000232, "electrons": "35 σ, 34 π, 9 δ", "spin": 4, "S²": 6.05, "highest_filled_level_eV": -2.81, "dipole_D": 4.47, "spin_in_other_methods": {"LDA": 0, "ωB97M-V": 0, "MP2": 0, "CCSD(T)": 0}, "next_configuration_eV": 0.07, "starts_tried": 21}, {"distance_Å": 2.2, "screening": 1.62e-05, "electrons": "35 σ, 34 π, 9 δ", "spin": 4, "S²": 6.09, "highest_filled_level_eV": -3.1, "dipole_D": 4.18, "next_configuration_eV": 0.12, "starts_tried": 19}, {"distance_Å": 2.4, "screening": -9.37e-05, "electrons": "35 σ, 34 π, 9 δ", "spin": 4, "S²": 6.11, "highest_filled_level_eV": -2.95, "dipole_D": 4.05, "next_configuration_eV": 0.26, "starts_tried": 21}, {"distance_Å": 2.6, "screening": -0.000151, "electrons": "35 σ, 34 π, 9 δ", "spin": 4, "S²": 6.12, "highest_filled_level_eV": -2.9, "dipole_D": 5.05, "spin_in_other_methods": {"Hartree–Fock": 6}, "next_configuration_eV": 0.34, "starts_tried": 23}]}, "convergence_with_the_basis": [{"distance_Å": 0.45, "r²SCAN_eV": {"double_zeta": 2745.5, "triple_zeta": 2699.5, "quadruple_zeta": 2689.3}, "triple_over_quadruple_in_%": 0.4}, {"distance_Å": 0.9, "r²SCAN_eV": {"double_zeta": 275.1, "triple_zeta": 263.9, "quadruple_zeta": 262.5}, "triple_over_quadruple_in_%": 0.5}, {"distance_Å": 1.4, "r²SCAN_eV": {"double_zeta": 35.24, "triple_zeta": 34.46, "quadruple_zeta": 34.31}, "triple_over_quadruple_in_%": 0.4}, {"distance_Å": 2.0, "r²SCAN_eV": {"double_zeta": 2.153, "triple_zeta": 2.061, "quadruple_zeta": 2.044}, "triple_over_quadruple_in_%": 0.8}], "against_VASP": {"about": "How close VASP's PAW files can come. These are other runs than those above: r²SCAN without spin and with Fermi smearing of 0.3 eV, for the pair and its atoms, so that both codes treat spin and occupations alike. The values are free energies. VASP had its PBE-made files, a cubic box of 11 Å and the stated cutoff. Its error is against PySCF with all electrons, and includes those of its frozen cores, its overlapping spheres, its cutoff and its box, and that of PySCF's basis. The box's reached 3.5% in tests with Cs, at 3 eV. VASP's error is given as a percentage only where the all-electron repulsion is over 3 eV. A null is a run that didn't converge or finish, as VASP's may not where its spheres overlap far.", "values": [{"distance_Å": 0.9, "all_electrons_eV": 263.1, "VASP_eV": {"Ti and Ba_sv at 400 eV": 173.0, "Ti_pv and Ba_sv at 400 eV": 290.9, "Ti_sv_GW and Ba_sv_GW at 900 eV": 281.2}, "error_in_%": {"Ti and Ba_sv at 400 eV": -34.2, "Ti_pv and Ba_sv at 400 eV": 10.6, "Ti_sv_GW and Ba_sv_GW at 900 eV": 6.9}}, {"distance_Å": 1.0, "all_electrons_eV": 173.4, "VASP_eV": {"Ti and Ba_sv at 400 eV": 129.7, "Ti_pv and Ba_sv at 400 eV": 202.8, "Ti_sv_GW and Ba_sv_GW at 900 eV": 182.4}, "error_in_%": {"Ti and Ba_sv at 400 eV": -25.2, "Ti_pv and Ba_sv at 400 eV": 17.0, "Ti_sv_GW and Ba_sv_GW at 900 eV": 5.2}}, {"distance_Å": 1.1, "all_electrons_eV": 113.4, "VASP_eV": {"Ti and Ba_sv at 400 eV": 98.38, "Ti_pv and Ba_sv at 400 eV": 143.4, "Ti_sv_GW and Ba_sv_GW at 900 eV": 119.3}, "error_in_%": {"Ti and Ba_sv at 400 eV": -13.2, "Ti_pv and Ba_sv at 400 eV": 26.5, "Ti_sv_GW and Ba_sv_GW at 900 eV": 5.3}}, {"distance_Å": 1.2, "all_electrons_eV": 76.3, "VASP_eV": {"Ti and Ba_sv at 400 eV": 75.5, "Ti_pv and Ba_sv at 400 eV": 101.4, "Ti_sv_GW and Ba_sv_GW at 900 eV": 79.42}, "error_in_%": {"Ti and Ba_sv at 400 eV": -1.0, "Ti_pv and Ba_sv at 400 eV": 32.9, "Ti_sv_GW and Ba_sv_GW at 900 eV": 4.1}}, {"distance_Å": 1.3, "all_electrons_eV": 51.53, "VASP_eV": {"Ti and Ba_sv at 400 eV": 57.81, "Ti_pv and Ba_sv at 400 eV": 70.67, "Ti_sv_GW and Ba_sv_GW at 900 eV": 52.89}, "error_in_%": {"Ti and Ba_sv at 400 eV": 12.2, "Ti_pv and Ba_sv at 400 eV": 37.1, "Ti_sv_GW and Ba_sv_GW at 900 eV": 2.6}}, {"distance_Å": 1.4, "all_electrons_eV": 34.32, "VASP_eV": {"Ti and Ba_sv at 400 eV": 43.11, "Ti_pv and Ba_sv at 400 eV": 48.08, "Ti_sv_GW and Ba_sv_GW at 900 eV": 34.89}, "error_in_%": {"Ti and Ba_sv at 400 eV": 25.6, "Ti_pv and Ba_sv at 400 eV": 40.1, "Ti_sv_GW and Ba_sv_GW at 900 eV": 1.7}}, {"distance_Å": 1.5, "all_electrons_eV": 22.64, "VASP_eV": {"Ti and Ba_sv at 400 eV": 30.85, "Ti_pv and Ba_sv at 400 eV": 31.8, "Ti_sv_GW and Ba_sv_GW at 900 eV": 22.91}, "error_in_%": {"Ti and Ba_sv at 400 eV": 36.2, "Ti_pv and Ba_sv at 400 eV": 40.4, "Ti_sv_GW and Ba_sv_GW at 900 eV": 1.2}}, {"distance_Å": 1.6, "all_electrons_eV": 14.64, "VASP_eV": {"Ti and Ba_sv at 400 eV": 21.09, "Ti_pv and Ba_sv at 400 eV": 20.43, "Ti_sv_GW and Ba_sv_GW at 900 eV": 14.78}, "error_in_%": {"Ti and Ba_sv at 400 eV": 44.0, "Ti_pv and Ba_sv at 400 eV": 39.5, "Ti_sv_GW and Ba_sv_GW at 900 eV": 0.9}}, {"distance_Å": 1.8, "all_electrons_eV": 5.369, "VASP_eV": {"Ti and Ba_sv at 400 eV": 8.508, "Ti_pv and Ba_sv at 400 eV": 7.711, "Ti_sv_GW and Ba_sv_GW at 900 eV": 5.429}, "error_in_%": {"Ti and Ba_sv at 400 eV": 58.5, "Ti_pv and Ba_sv at 400 eV": 43.6, "Ti_sv_GW and Ba_sv_GW at 900 eV": 1.1}}, {"distance_Å": 2.0, "all_electrons_eV": 1.186, "VASP_eV": {"Ti and Ba_sv at 400 eV": 2.543, "Ti_pv and Ba_sv at 400 eV": 2.29, "Ti_sv_GW and Ba_sv_GW at 900 eV": 1.23}}, {"distance_Å": 2.2, "all_electrons_eV": -0.49, "VASP_eV": {"Ti and Ba_sv at 400 eV": 0.091, "Ti_pv and Ba_sv at 400 eV": 0.082, "Ti_sv_GW and Ba_sv_GW at 900 eV": -0.452}}]}, "notes_on_the_results": {"doubts": ["CCSD(T) gave no result at 1.3 Å, as it or its Hartree–Fock run didn't converge, or its frozen orbitals had no gap above them in the smaller basis.", "At 1.4, 1.5, 1.6, 2.2, 2.4, 2.6 Å a coupled-cluster amplitude is over 0.25, so one determinant describes the pair poorly, and MP2 and CCSD(T) are less sure there."]}, "run_times": ["a free atom's levels in PySCF, in r²SCAN and then Hartree–Fock, to choose its frozen core, 2 runs (1 atoms): 5 to 6 s each on 16 vCPUs (AMD EPYC).", "all-electron runs of a free atom in PySCF: a search of its configurations in r²SCAN, and then LDA, PBE0, ωB97M-V, Hartree–Fock, MP2 and CCSD(T), 2 runs (1 atoms): 74 to 135 s each on 16 vCPUs (AMD EPYC, Intel Xeon).", "all-electron runs of the pair at each distance in PySCF: a search of its configurations in r²SCAN, and then LDA, PBE0, ωB97M-V, Hartree–Fock, MP2 and CCSD(T) (2 atoms): 9,657 s on 32 vCPUs (Intel Xeon).", "a search of the pair's configurations, in all-electron Hartree–Fock in PySCF (2 atoms): 4,818 s on 16 vCPUs (AMD EPYC).", "all-electron runs of a free atom in PySCF, from each high-spin filling of its s and d orbitals: r²SCAN, LDA, PBE0, ωB97M-V, Hartree–Fock, MP2 and CCSD(T) (1 atoms): 83 s on 16 vCPUs (Intel Xeon).", "all-electron r²SCAN single points without spin in PySCF, of the pair and its atoms (2 atoms): 221 s on 16 vCPUs (AMD EPYC)."]}